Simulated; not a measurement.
{"formula": "NaNiPS4", "space_group": "I4/mcm", "property": "orbital make-up of the electronic states", "method": {"name": "r²SCAN, with Löwdin's projections of the states", "program": "our DFT code", "known_error": "In our tests on 61 crystals, our DFT code and VASP agreed within 0.05 eV on a centre and 1 point on a share nine times in ten, but another choice of orbitals often changes a share by 10 to 60% of itself, and typically moves a centre by 0.1 eV, or by 0.3 for an early metal's d and 0.7 for a metal's p."}, "notes": ["Our DFT code projects the states on free atoms' orbitals, made orthogonal by Löwdin's method, and our own script averages over energy, so counts and shares are approximate.", "A shell's centre is the mean energy of the middle 80% of its filled states, over all its element's atoms, and its marks are the means around their 10% and 90% points. Its count includes its share of the bonds, so a formally empty shell has one too.", "Energies are from the valence-band top, and states are counted down to −12 eV, or −17 for P 3p and S 3p. A shell may have gaps between its marks, so its centre is a mean and needn't be a level. Weight in a distant band can pull a mark far out, and the centre too.", "The shares of the highest filled and the lowest empty state are means over any states that are degenerate with them. Those within 0.3 eV can differ, since a flatter band nearby can outweigh that state.", "The rest of the states lies in shells that aren't named, such as most elements' outer s, or in no orbital, as between the atoms. Most metals' empty p shells aren't projected on, so their neighbours' counts and shares take in part of that weight."], "structure": {"cell": {"a": 7.324, "c": 11.822}, "sites": [["Na", "4a", 0, 0, 0.25], ["Ni", "4d", 0, 0.5, 0], ["P", "4b", 0, 0.5, 0.25], ["S", "16l", 0.1474, 0.6474, 0.1346]], "relaxed_in": "r²SCAN", "starting_structure": "a calculated one, made by putting other elements into a structure from the Materials Project or the Crystallography Open Database and relaxing it with the learned potential PET-OMat"}, "values": {"filled_shells": {"Ni 3d": {"electrons_per_atom": 8.8, "centre_eV": -1.21, "lower_mark_eV": -3.6, "upper_mark_eV": -0.3}, "P 3p": {"electrons_per_atom": 2.8, "centre_eV": null, "lower_mark_eV": null, "upper_mark_eV": -4.9}, "S 3p": {"electrons_per_atom": 4.6, "centre_eV": -3.53, "lower_mark_eV": -6.7, "upper_mark_eV": -1.5}}, "shares_within_0.3_eV_of_the_valence_band_top_percent": {"Ni 3d": 69, "S 3p": 30, "the rest": 1}, "shares_within_0.3_eV_of_the_conduction_band_bottom_percent": {"Ni 3d": 46, "S 3p": 44, "P 3p": 1, "the rest": 9}, "shares_of_the_highest_filled_state_percent": {"Ni 3d": 59, "S 3p": 40, "the rest": 1}, "shares_of_the_lowest_empty_state_percent": {"Ni 3d": 48, "S 3p": 42, "P 3p": 1, "the rest": 9}}, "ground_state": {"method": "r²SCAN", "program": "our DFT code", "energy_above_hull_meV_per_atom": 15, "magnetic_order": "none"}, "notes_on_the_results": {"notes": ["Part of P 3p lies far down, among the s bands, which pull its lower mark down to −14.3 eV, and can pull its centre too, which comes out at −8.62 eV, so neither is given as a value.", "The remaining notes are on the crystal's structure and ground state.", "At its size, the gap in r²SCAN is typically 20 to 40% too narrow, by our tests, and can be under half the real one."]}, "run_times": {"this_property": ["Our DFT code, r²SCAN single point with density of states (14 atoms, 5×5×5 k-mesh, 10×10×10 k-mesh for the density of states): 26 s on 16 vCPUs (Intel Xeon)."]}}